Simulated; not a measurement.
{"formula": "Cr(SO4)F", "space_group": "P-1", "property": "magnetic ground state among collinear orders", "method": {"name": "r²SCAN+U (U = 1 eV on Cr)", "program": "dft", "known_error": "On oxides and halides with a U in our tests, it told rightly whether a magnet has a net moment or is an antiferromagnet in 158 of 184, missed measured ordered moments by 0.3 μB on average, and gave an order to 10 of 11 that really have none. Its competing phases and elements may have used one too. Put on one zero, their energies agreed within 0.13 meV per atom in nine of ten, but about one magnetic run in fifty ended in another state."}, "notes": ["The moments are spins alone, and a site's is that within a sphere whose radius is about 0.4 of its atom's shortest bond.", "A label such as Cr1 counts that element's sites, in the structure's order.", "In our tests on oxides, the gap in r²SCAN with a U missed measured ones by 0.5 eV on average, and was about as often too wide as too narrow."], "caution": "Some of these results are doubtful; see the notes after them.", "structure": {"cell": {"a": 5.146, "b": 5.081, "c": 7.279, "alpha": 67.93, "beta": 68.33, "gamma": 83.43}, "sites": [["Cr", "1a", 0, 0, 0], ["Cr", "1g", 0, 0.5, 0.5], ["S", "2i", 0.3577, 0.0674, 0.2627], ["O", "2i", 0.2383, 0.1972, 0.4252], ["O", "2i", 0.2131, 0.1684, 0.1079], ["O", "2i", 0.3445, 0.8452, 0.8451], ["O", "2i", 0.3344, 0.7544, 0.3667], ["F", "2i", 0.0598, 0.3523, 0.7643]], "relaxed_in": "r²SCAN+U (U = 1 eV on Cr)", "starting_structure": "a calculated one from the Open Quantum Materials Database"}, "values": {"magnetic_order": "antiferromagnetic", "kind_of_order_is_decided_in_this_method": true, "net_moment_μB_per_formula_unit": 0.0, "site_moments_μB": {"Cr1": [2.4, -2.4], "Cr2": [2.4, -2.4]}, "list_of_orders": [{"order": "the ground state's order (spins opposed in all of the Cr1–Cr2 pairs at 3.57 Å, none of the Cr1–Cr1 pairs at 5.08 Å and all at 5.15 Å)", "energy_meV_per_magnetic_atom": -2.1}, {"order": "spins opposed in all of the Cr1–Cr2 pairs at 3.57 Å, all of the Cr1–Cr1 pairs at 5.08 Å and all at 5.15 Å", "energy_meV_per_magnetic_atom": -0.2}, {"order": "spins opposed in half of the Cr1–Cr2 pairs at 3.57 Å, none of the Cr1–Cr1 pairs at 5.08 Å and all at 5.15 Å", "energy_meV_per_magnetic_atom": 0.0}, {"order": "parallel spins", "energy_meV_per_magnetic_atom": 0}]}, "ground_state": {"method": "r²SCAN+U", "program": "dft", "energy_above_hull_meV_per_atom": 0}, "notes_on_the_results": {"notes": ["By their coarse meshes of k-points, the list's energies can be several meV off.", "Spins are opposed in all of the Cr1–Cr2 pairs at 3.57 Å and in none of the Cr1–Cr1 pairs at 5.08 Å. The spins form alternating (102) layers, 3.2 Å apart.", "This is the lowest state found from 13 collinear starts. The list's distances and energies, per Cr, are from rougher runs with fewer k-points, on the structure relaxed from parallel spins. With the full k-points, and relaxed only where that promised a gain, this state lies 2.1 meV per Cr below parallel spins. Relaxing this order promised next to no gain, so its structure is the one to which the parallel start relaxed. The list leaves out further states, from +0.5 up."]}}